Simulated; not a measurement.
{"material": "amorphous SiO₂/largely crystalline HfO₂ with an oxide layer of Po, at 10.9×10¹⁴ cations/cm²", "family": "thinner and thicker dipole layers between amorphous silica and largely crystalline hafnia", "design": {"dopant": "Po", "codopant": null, "share": 50, "cations": 12}, "added_cations_1e14_per_cm2": {"Po": 10.88}, "method": "Learned potentials made this structure. NEP89 quenched the two films, and PET-MAD relaxed them, and then, with every mass set to 25 u, melted the middle of the stack at 5000 K, held it at 3200 K for 4.5 ps, cooled it to 1400 K in 9 ps and then to 100 K, and relaxed it. r²SCAN at 500 eV (PAW, Γ point, dipole correction) then relaxed it for up to 12 steps, towards 0.12 eV/Å. Atoms tagged 0 stayed where the potentials put them, and those tagged 2 moved as one body. The undoped stacks' and crystalline oxides' values were calculated beforehand in the DFT code, with the same PAW files. A threshold shift is the vacuum step of a blank, which is the same stack with a layer of HfO₂, less this stack's. The blank's layer has as many cations as this one. What HSE06 adds to the blank is taken from a blank with eight. No cell was tested for whether bonds still join the silica to the hafnia.", "check_against_measurements": "At this dose the method failed its check. With La, Al and Y, mean shifts from the blank were 0.37 V off, where predicting no shift gives 0.29, though the three came out in the measured order. From the stack with no layer, which wasn't the check's zero, they were 0.20 V off. The measured values were interpolated or scaled from other doses, and the other elements and quantities are unchecked at this one. No measured shift was compared for Po.", "limits": "There is no silicon channel, gate metal or fixed charge, and the layer was put at the interface by hand. The potentials have no explicit long-range electrostatics. PET-MAD's energies favour large dipoles more than r²SCAN's do, so it probably exaggerates differences between layers. The slab's free faces can set its gap. The melt's height is fixed by an assumed volume for each oxide, which the added thickness mostly repeats.", "note": "This is one small glass. Its step scatters from glass to glass by 0.6 to 1.2 V, depending on the layer, so only the mean of many is a prediction. A state's shares are as the DFT code divides it among the atoms, and another division would give other shares.", "zero_of_the_shifts": "The blank only adds HfO₂ to HfO₂, which should shift nothing, yet its vacuum step lies 0.41 ± 0.05 V from that of the stack with no layer, for an unknown cause. So the zero of these shifts is unsure by about that much, and those from the blank were mostly more negative than the measured ones.", "threshold_shift_of_all_cells_V": {"mean": -0.994, "standard_error": 0.062, "cells": 125, "mean_from_the_stack_with_no_layer": -0.578}, "r2SCAN": {"vacuum_step_hafnia_less_silica_eV": -1.052, "slab_gap_eV": 1.27, "highest_filled_state_shares": {"O": 0.41, "Si": 0.01, "Hf": 0.01, "Po": 0.57}, "lowest_empty_state_shares": {"O": 0.44, "Si": 0.03, "Hf": 0.0, "Po": 0.53}, "threshold_shift_V": -0.822, "largest_force_left_eV_per_angstrom": 0.928, "dopants": {"Po": {"effective_coordination_number": 3.9, "oxygen_bond_angstrom": 2.113, "share_of_its_oxygens_on_Si": 0.38, "share_of_its_oxygens_on_Hf": 0.41}}, "Si_O_Si_bridges": 40, "oxygens_on_one_Si": 16, "O_O_bonds": 1}, "structure_from_the_learned_potentials": {"cell_angstrom": [10.5, 10.5, 31.0], "elements": "O O O O Si O O Si O Si O Si O O O O O Si Si O O Si Si Si O Si O O O Si O O O Si Si O O O Si O Si O O Si O Si O O Si O O O O O Si O O O O O O Si O Si Si O O O Si O O Si O O Hf O O O O O Hf O Hf Hf O O O Hf Hf O Hf Hf O O Hf Hf O O O O O O O O O Hf O O Hf Hf O O O O O O O Hf O O O Hf Hf Hf O Hf Hf O O O Hf O O O Hf O O O Hf O Hf O Hf O O O Po Po Po Po O O O O O O Po O O Po Po Po O O Po Po O Po O O O O O O O O O O O Po", "tags": "111010101100111010101010011111110101000001110000000000011001110011110001112212122212112122222111111122121221212212112121112111222212211221112122111111111111111111111111111111111111", "positions_angstrom": [[5.7, 1.064, 20.11], [7.663, 8.072, 9.792], [3.579, 7.754, 18.194], [5.884, 2.443, 5.52], [9.977, 2.739, 10.492], [0.564, 1.267, 5.435], [9.666, 10.368, 13.144], [8.22, 1.629, 8.32], [4.905, 4.396, 13.458], [4.106, 5.328, 10.411], [4.979, 0.571, 7.285], [3.121, 4.092, 7.702], [7.095, 10.495, 12.016], [0.299, 7.236, 10.036], [9.67, 3.47, 15.887], [8.508, 2.124, 5.28], [6.977, 10.445, 17.67], [9.2, 8.319, 5.897], [1.416, 7.417, 8.815], [8.0, 7.351, 5.291], [5.847, 0.987, 9.888], [5.835, 0.018, 8.538], [8.033, 9.893, 13.226], [1.862, 1.843, 8.797], [3.276, 1.653, 5.651], [4.272, 7.823, 9.061], [8.585, 2.217, 9.802], [3.348, 4.864, 9.106], [2.405, 8.102, 13.413], [10.444, 4.842, 15.342], [8.856, 5.84, 9.032], [1.074, 5.843, 8.342], [7.012, 6.582, 7.568], [10.381, 5.697, 9.484], [3.934, 6.487, 6.189], [2.753, 7.953, 9.59], [9.583, 1.3, 7.516], [5.411, 6.386, 5.495], [4.66, 1.943, 6.469], [0.157, 7.94, 5.248], [6.974, 6.236, 5.967], [2.099, 10.228, 11.631], [3.069, 1.595, 9.885], [5.967, 4.066, 12.275], [1.915, 0.639, 7.705], [9.534, 1.0, 5.913], [1.792, 3.168, 7.834], [2.84, 7.321, 5.33], [8.152, 7.243, 8.528], [7.395, 0.229, 8.132], [2.162, 9.77, 5.444], [4.149, 7.168, 7.631], [7.429, 4.682, 5.648], [3.195, 5.057, 6.414], [1.643, 8.293, 5.827], [4.466, 0.836, 12.032], [4.957, 6.723, 10.082], [9.048, 9.944, 5.646], [7.467, 2.858, 7.562], [9.415, 6.068, 15.273], [0.101, 9.198, 13.232], [6.012, 1.102, 11.488], [4.41, 3.12, 7.559], [1.981, 0.748, 6.06], [2.947, 1.104, 11.434], [0.594, 1.817, 9.785], [5.186, 9.13, 9.013], [9.894, 2.476, 12.087], [7.337, 3.072, 5.954], [9.196, 7.953, 7.5], [1.437, 8.235, 7.424], [1.752, 9.536, 13.1], [2.573, 2.44, 15.608], [7.434, 0.694, 21.888], [2.189, 0.547, 25.324], [0.436, 6.946, 25.749], [9.18, 1.043, 20.109], [2.192, 9.794, 23.74], [7.427, 5.93, 21.652], [5.69, 9.801, 23.737], [9.188, 0.548, 25.322], [5.689, 7.274, 23.938], [9.181, 10.075, 21.622], [5.689, 0.551, 25.321], [7.367, 3.414, 22.039], [7.657, 2.64, 18.192], [5.689, 2.024, 23.931], [7.437, 2.131, 20.432], [7.44, 8.388, 24.22], [7.44, 4.505, 25.694], [5.689, 5.8, 25.325], [0.441, 3.133, 24.222], [3.94, 4.504, 25.697], [0.443, 3.421, 22.065], [5.648, 3.51, 17.674], [0.451, 2.174, 20.441], [2.136, 1.006, 20.072], [3.946, 5.936, 21.815], [2.141, 8.775, 20.202], [2.301, 2.362, 12.317], [0.439, 4.503, 25.694], [9.19, 7.269, 23.928], [0.423, 0.688, 21.899], [7.442, 6.948, 25.747], [7.45, 8.693, 21.944], [7.44, 3.138, 24.22], [2.189, 7.266, 23.934], [2.163, 0.262, 14.114], [3.938, 8.386, 24.224], [9.23, 4.9, 21.692], [7.44, 9.755, 25.695], [0.438, 9.753, 25.691], [5.404, 8.893, 19.91], [2.189, 2.016, 23.933], [5.723, 3.584, 19.855], [3.972, 8.632, 22.065], [3.937, 6.946, 25.752], [5.662, 4.828, 21.538], [9.19, 2.019, 23.933], [2.196, 3.504, 20.076], [7.324, 10.45, 14.582], [2.215, 4.837, 21.606], [3.939, 3.137, 24.222], [3.861, 7.441, 20.35], [9.156, 3.572, 20.175], [2.174, 10.106, 21.668], [2.189, 5.797, 25.326], [5.689, 4.552, 23.739], [3.938, 1.696, 25.748], [3.94, 9.755, 25.698], [3.894, 2.116, 20.368], [7.438, 1.698, 25.746], [9.187, 9.797, 23.737], [3.929, 0.67, 21.845], [5.686, 10.061, 21.6], [9.19, 4.546, 23.736], [0.439, 1.694, 25.752], [0.49, 5.946, 21.934], [0.528, 7.425, 20.464], [0.395, 8.644, 22.116], [9.189, 5.799, 25.32], [7.962, 8.268, 13.174], [0.44, 8.383, 24.22], [2.191, 4.545, 23.741], [3.996, 3.401, 21.999], [10.429, 4.295, 10.276], [7.486, 7.337, 19.969], [4.167, 1.319, 14.78], [7.873, 1.039, 16.265], [5.048, 9.6, 17.71], [0.154, 2.525, 18.327], [9.545, 8.925, 19.933], [3.028, 5.68, 11.581], [0.522, 7.798, 18.198], [5.199, 4.255, 10.845], [4.005, 2.271, 18.253], [6.898, 7.168, 11.731], [8.295, 6.98, 17.867], [2.165, 6.231, 20.043], [2.083, 7.563, 16.868], [2.417, 3.494, 17.439], [0.732, 2.266, 13.655], [7.221, 5.131, 12.308], [9.453, 10.107, 16.6], [9.241, 4.0, 17.982], [7.456, 6.717, 16.115], [5.771, 2.118, 16.137], [0.197, 9.957, 18.168], [4.078, 4.649, 17.085], [9.349, 6.248, 20.095], [5.167, 7.305, 13.028], [6.948, 4.859, 16.878], [5.586, 6.266, 19.959], [1.095, 5.206, 16.486], [1.77, 9.587, 16.816], [5.856, 8.012, 16.868], [6.454, 2.508, 12.199], [4.4, 10.079, 15.69], [0.718, 4.363, 13.962], [3.573, 6.188, 13.472]]}, "structure_after_r2SCAN": {"cell_angstrom": [10.5, 10.5, 31.0], "elements": "O O O O Si O O Si O Si O Si O O O O O Si Si O O Si Si Si O Si O O O Si O O O Si Si O O O Si O Si O O Si O Si O O Si O O O O O Si O O O O O O Si O Si Si O O O Si O O Si O O Hf O O O O O Hf O Hf Hf O O O Hf Hf O Hf Hf O O Hf Hf O O O O O O O O O Hf O O Hf Hf O O O O O O O Hf O O O Hf Hf Hf O Hf Hf O O O Hf O O O Hf O O O Hf O Hf O Hf O O O Po Po Po Po O O O O O O Po O O Po Po Po O O Po Po O Po O O O O O O O O O O O Po", "tags": "111010101100111010101010011111110101000001110000000000011001110011110001112212122212112122222111111122121221212212112121112111222212211221112122111111111111111111111111111111111111", "positions_angstrom": [[5.867, 0.965, 19.994], [7.644, 8.031, 9.809], [4.114, 7.563, 18.113], [5.884, 2.443, 5.52], [9.972, 2.726, 10.479], [0.564, 1.267, 5.435], [9.717, 10.262, 12.794], [8.22, 1.629, 8.32], [4.922, 4.334, 13.531], [4.078, 5.327, 10.426], [4.979, 0.571, 7.285], [3.121, 4.092, 7.702], [7.077, 10.478, 11.971], [0.301, 7.232, 10.029], [9.566, 3.266, 15.771], [8.508, 2.124, 5.28], [7.173, 10.16, 17.5], [9.2, 8.319, 5.897], [1.42, 7.413, 8.815], [8.0, 7.351, 5.291], [5.848, 1.013, 9.862], [5.835, 0.018, 8.538], [8.107, 9.838, 13.078], [1.862, 1.843, 8.797], [3.276, 1.653, 5.651], [4.275, 7.817, 9.064], [8.575, 2.22, 9.792], [3.378, 4.862, 9.087], [2.454, 8.075, 13.216], [10.426, 4.598, 15.222], [8.864, 5.842, 9.028], [1.084, 5.837, 8.339], [7.012, 6.582, 7.568], [10.39, 5.693, 9.483], [3.934, 6.487, 6.189], [2.753, 7.959, 9.579], [9.583, 1.3, 7.516], [5.411, 6.386, 5.495], [4.66, 1.943, 6.469], [0.157, 7.94, 5.248], [6.974, 6.236, 5.967], [2.158, 10.196, 11.513], [3.09, 1.624, 9.855], [5.954, 4.061, 12.325], [1.915, 0.639, 7.705], [9.534, 1.0, 5.913], [1.792, 3.168, 7.834], [2.84, 7.321, 5.33], [8.152, 7.243, 8.528], [7.395, 0.229, 8.132], [2.162, 9.77, 5.444], [4.149, 7.168, 7.631], [7.429, 4.682, 5.648], [3.195, 5.057, 6.414], [1.643, 8.293, 5.827], [4.482, 0.852, 11.998], [4.952, 6.72, 10.081], [9.048, 9.944, 5.646], [7.467, 2.858, 7.562], [9.448, 5.86, 15.208], [0.108, 9.048, 12.934], [6.02, 1.114, 11.461], [4.41, 3.12, 7.559], [1.981, 0.748, 6.06], [2.968, 1.093, 11.392], [0.593, 1.81, 9.774], [5.186, 9.132, 9.019], [9.877, 2.406, 12.055], [7.337, 3.072, 5.954], [9.196, 7.953, 7.5], [1.437, 8.235, 7.424], [1.742, 9.486, 12.963], [2.666, 2.389, 15.634], [7.589, 0.593, 21.771], [2.351, 0.436, 25.196], [0.599, 6.834, 25.62], [9.343, 0.942, 20.0], [2.355, 9.683, 23.612], [7.62, 5.845, 21.619], [5.852, 9.69, 23.608], [9.35, 0.437, 25.194], [5.852, 7.163, 23.809], [9.34, 9.989, 21.523], [5.851, 0.44, 25.192], [7.544, 3.307, 21.915], [7.778, 2.514, 18.08], [5.851, 1.913, 23.802], [7.601, 2.03, 20.321], [7.603, 8.277, 24.092], [7.602, 4.394, 25.565], [5.851, 5.689, 25.197], [0.603, 3.022, 24.094], [4.103, 4.394, 25.568], [0.6, 3.303, 21.927], [5.788, 3.501, 17.624], [0.595, 2.044, 20.321], [2.3, 0.915, 19.934], [4.11, 5.838, 21.757], [2.289, 8.719, 19.939], [2.275, 2.314, 12.28], [0.602, 4.392, 25.565], [9.352, 7.158, 23.799], [0.601, 0.583, 21.77], [7.605, 6.837, 25.619], [7.566, 8.582, 21.858], [7.602, 3.026, 24.091], [2.352, 7.155, 23.806], [1.979, 0.229, 13.987], [4.1, 8.275, 24.096], [9.377, 4.791, 21.555], [7.602, 9.644, 25.567], [0.6, 9.642, 25.562], [5.671, 8.795, 19.788], [2.352, 1.905, 23.804], [5.896, 3.489, 19.769], [4.109, 8.541, 21.912], [4.1, 6.835, 25.624], [5.847, 4.762, 21.449], [9.353, 1.908, 23.804], [2.357, 3.424, 19.939], [7.64, 10.438, 14.508], [2.379, 4.758, 21.498], [4.101, 3.026, 24.094], [4.088, 7.311, 20.231], [9.314, 3.456, 20.026], [2.332, 9.968, 21.512], [2.351, 5.686, 25.197], [5.851, 4.441, 23.61], [4.101, 1.585, 25.62], [4.103, 9.644, 25.569], [4.073, 2.007, 20.277], [7.601, 1.587, 25.617], [9.349, 9.686, 23.609], [4.081, 0.561, 21.721], [5.847, 9.961, 21.47], [9.353, 4.435, 23.608], [0.602, 1.584, 25.623], [0.626, 5.838, 21.773], [0.652, 7.315, 20.271], [0.641, 8.541, 21.967], [9.351, 5.688, 25.191], [7.958, 8.22, 13.043], [0.603, 8.272, 24.091], [2.354, 4.434, 23.613], [4.152, 3.303, 21.877], [10.414, 4.291, 10.283], [7.69, 7.321, 19.931], [4.361, 1.58, 14.781], [8.261, 0.766, 16.282], [5.194, 9.403, 17.414], [0.328, 2.456, 18.168], [9.506, 8.722, 20.006], [2.983, 5.682, 11.539], [0.504, 7.617, 18.166], [5.193, 4.284, 10.892], [4.161, 2.174, 18.164], [6.842, 7.098, 11.705], [8.194, 7.242, 17.704], [2.367, 6.152, 19.96], [2.708, 6.773, 16.844], [2.491, 3.373, 17.507], [0.752, 2.075, 13.559], [7.214, 5.134, 12.329], [9.869, 10.059, 16.377], [9.376, 3.904, 17.869], [7.537, 6.626, 15.975], [5.868, 2.281, 15.984], [0.848, 9.543, 17.823], [4.147, 4.621, 17.118], [9.47, 6.071, 19.89], [5.205, 7.295, 13.016], [7.057, 4.882, 16.931], [5.759, 6.144, 19.9], [1.031, 4.795, 16.422], [2.22, 8.855, 16.519], [5.871, 8.041, 16.163], [6.473, 2.504, 12.188], [4.492, 10.322, 15.616], [0.742, 4.169, 13.875], [3.507, 6.297, 13.478]]}, "run_times": ["melt and quench of 2 cells with the learned potential PET-MAD, 64 runs (180 atoms): 2,282 to 5,614 s each on 4 vCPUs (AMD EPYC, Intel Xeon).", "r²SCAN relaxation, 125 runs (180 atoms): 620 to 2,383 s each on 16 vCPUs (AMD EPYC, Intel Xeon).", "HSE06 single point, 4 runs (180 atoms): 995 to 1,113 s each on 16 vCPUs (AMD EPYC)."]}